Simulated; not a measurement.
{"material": "amorphous SiO₂/largely crystalline HfO₂ with an oxide layer of 75% Ta and 25% Nb", "family": "dipole layers between amorphous silica and largely crystalline hafnia", "design": {"dopant": "Ta", "codopant": "Nb", "share": 25}, "added_cations_1e14_per_cm2": {"Nb": 1.81, "Ta": 5.44}, "method": "Learned potentials made this structure. NEP89 quenched the two films, and PET-MAD relaxed them, and then, with every mass set to 25 u, melted the middle of the stack at 5000 K, held it at 3200 K for 4.5 ps, cooled it to 1400 K in 9 ps and then to 100 K, and relaxed it. r²SCAN at 500 eV (PAW, Γ point, dipole correction) then relaxed it for up to 12 steps, towards 0.12 eV/Å. Atoms tagged 0 stayed where the potentials put them, and those tagged 2 moved as one body. The undoped stacks' and crystalline oxides' values were calculated beforehand in the DFT code, with the same PAW files. A threshold shift is the vacuum step of a blank, which is the same stack with a layer of HfO₂, less this stack's.", "check_against_measurements": "This method missed its check: for six elements, differences between mean shifts were 0.32 V off, where 0.25 was allowed and predicting no change gives 0.44. That supports a large change's direction, and not its size. The other quantities are unchecked. No measured shift was compared for Nb.", "limits": "There is no silicon channel, gate metal or fixed charge, and the layer was put at the interface by hand. The potentials have no explicit long-range electrostatics. PET-MAD's energies favour large dipoles more than r²SCAN's do, so it probably exaggerates differences between layers. The slab's free faces can set its gap. The melt's height is fixed by an assumed volume for each oxide, which the added thickness mostly repeats.", "note": "This is one small glass. Its step scatters from glass to glass by 0.6 to 1.2 V, depending on the layer, so only the mean of many is a prediction. A state's shares are as the DFT code divides it among the atoms, and another division would give other shares.", "zero_of_the_shifts": "The blank only adds HfO₂ to HfO₂, which should shift nothing, yet its vacuum step lies 0.26 ± 0.05 V from that of the stack with no layer, for an unknown cause. So the zero of these shifts is unsure by about that much, and those from the blank were mostly more negative than the measured ones. This layer's mean shift is negative from the blank and positive from the stack with no layer, so the calculation doesn't show which way it moves a threshold.", "threshold_shift_of_all_cells_V": {"mean": -0.196, "standard_error": 0.076, "cells": 127, "mean_from_the_stack_with_no_layer": 0.067}, "r2SCAN": {"vacuum_step_hafnia_less_silica_eV": -1.452, "slab_gap_eV": 3.703, "highest_filled_state_shares": {"Si": 0.0, "O": 0.94, "Hf": 0.06, "Ta": 0.0, "Nb": 0.0}, "lowest_empty_state_shares": {"Si": 0.02, "O": 0.33, "Hf": 0.03, "Ta": 0.26, "Nb": 0.36}, "threshold_shift_V": -0.327, "largest_force_left_eV_per_angstrom": 0.084, "dopants": {"Nb": {"effective_coordination_number": 5.08, "oxygen_bond_angstrom": 1.931, "share_of_its_oxygens_on_Si": 0.64, "share_of_its_oxygens_on_Hf": 0.09}, "Ta": {"effective_coordination_number": 4.78, "oxygen_bond_angstrom": 1.916, "share_of_its_oxygens_on_Si": 0.21, "share_of_its_oxygens_on_Hf": 0.61}}, "Si_O_Si_bridges": 42, "oxygens_on_one_Si": 12, "O_O_bonds": 0}, "structure_from_the_learned_potentials": {"cell_angstrom": [10.5, 10.5, 30.0], "elements": "Si O O Si O O O O O O O O O O Si O O O O Si O Si O Si O O O Si O O Si O Si Si O O O O O Si O O Si Si Si Si Si O O O O O O Si Si O O O Si Si Si Si O O O O O O Si Si O O O O O Hf O O Hf Hf O O O Hf Hf O Hf O Hf O O Hf O O O O O O O O O O Hf Hf O Hf O Hf Hf Hf O O Hf O O O O O O O O Hf O O O O O O Hf O O Hf O Hf Hf O Hf O Hf Hf Hf O O O O Ta O O O Nb O Ta O O O Nb O O Ta O O O O Ta Ta O O O O O Ta O", "tags": "0110000011001011011111110101001001100110111010111110011011000011000001101222211212122212221112222212212111211111211122111211212112221111222121221111111111111111111111111111", "positions_angstrom": [[5.218, 5.362, 8.072], [9.753, 7.375, 11.59], [8.616, 3.371, 9.381], [4.324, 3.213, 6.183], [1.137, 1.319, 5.999], [6.629, 0.207, 6.201], [0.399, 10.289, 8.153], [4.559, 6.758, 7.513], [2.535, 3.784, 10.056], [2.329, 1.83, 12.633], [2.836, 3.386, 5.541], [2.194, 7.564, 6.729], [0.962, 8.724, 10.121], [7.838, 1.337, 8.319], [2.102, 2.368, 9.353], [8.184, 5.848, 9.745], [4.456, 1.588, 6.312], [8.926, 8.982, 9.703], [1.99, 10.055, 11.918], [8.683, 0.534, 12.313], [5.508, 5.703, 9.61], [3.984, 10.237, 9.34], [3.104, 1.105, 9.31], [5.801, 3.49, 11.7], [0.028, 6.51, 5.58], [9.519, 10.339, 18.638], [10.154, 7.907, 7.734], [8.484, 8.286, 11.126], [5.563, 3.87, 5.307], [4.366, 4.037, 7.606], [1.224, 1.013, 11.795], [4.326, 9.26, 6.36], [7.028, 4.199, 6.009], [9.252, 4.809, 9.162], [6.185, 9.649, 15.977], [3.38, 8.829, 8.725], [7.637, 2.713, 6.217], [4.404, 9.938, 10.879], [4.224, 3.632, 12.164], [1.472, 2.885, 6.278], [1.812, 6.348, 10.98], [3.094, 7.989, 12.375], [3.56, 9.511, 12.196], [0.607, 7.782, 6.411], [1.493, 4.785, 10.826], [0.201, 0.11, 6.532], [7.164, 8.366, 15.685], [6.534, 4.95, 11.739], [10.302, 0.731, 12.455], [6.461, 2.624, 12.848], [4.285, 10.034, 13.544], [1.792, 2.91, 7.869], [9.182, 0.542, 6.22], [6.801, 6.015, 10.56], [7.648, 2.143, 9.723], [9.522, 5.233, 7.63], [6.184, 2.757, 10.245], [0.955, 1.741, 10.362], [10.381, 8.952, 8.966], [7.81, 1.194, 6.717], [5.103, 0.162, 6.753], [3.623, 8.076, 7.3], [0.104, 4.744, 10.03], [8.134, 1.02, 13.73], [5.194, 0.178, 8.361], [0.514, 9.245, 5.696], [6.644, 5.122, 7.304], [0.252, 3.848, 5.804], [9.777, 5.136, 6.043], [2.807, 3.345, 12.903], [1.577, 4.273, 12.373], [8.309, 4.967, 5.321], [0.351, 4.736, 21.054], [5.538, 8.491, 22.868], [5.539, 5.772, 22.684], [2.041, 7.026, 24.266], [2.04, 5.773, 22.684], [3.971, 0.512, 16.584], [9.058, 6.258, 20.614], [5.536, 1.771, 24.257], [7.33, 9.793, 20.882], [3.786, 0.478, 24.622], [5.058, 1.701, 18.713], [7.287, 9.609, 23.154], [0.288, 4.364, 23.172], [2.035, 3.246, 22.875], [9.524, 1.569, 17.205], [7.284, 2.918, 24.691], [9.034, 1.771, 24.26], [9.037, 3.249, 22.879], [5.228, 6.978, 18.761], [3.708, 3.239, 19.472], [7.176, 1.839, 20.448], [7.286, 8.173, 24.688], [2.031, 0.522, 22.671], [9.041, 5.777, 22.69], [9.034, 0.524, 22.671], [2.039, 8.493, 22.868], [5.491, 4.23, 19.363], [0.285, 2.918, 24.693], [5.536, 0.52, 22.67], [5.917, 9.874, 18.715], [3.787, 4.361, 23.164], [2.207, 0.501, 20.58], [0.379, 7.362, 20.638], [5.364, 5.89, 20.597], [3.789, 8.174, 24.686], [2.121, 6.221, 20.636], [7.49, 3.594, 19.275], [0.426, 3.794, 19.275], [7.09, 7.047, 20.644], [7.539, 1.494, 17.701], [5.538, 7.025, 24.267], [5.942, 1.89, 15.651], [3.813, 7.077, 20.938], [3.891, 1.812, 20.867], [7.284, 0.476, 24.627], [3.791, 5.729, 24.639], [0.274, 8.316, 17.056], [8.788, 2.666, 15.71], [1.701, 2.308, 19.757], [3.788, 9.609, 23.15], [7.448, 4.619, 21.012], [3.682, 4.558, 21.083], [7.288, 5.73, 24.644], [7.289, 7.464, 17.094], [9.038, 8.496, 22.876], [0.228, 10.086, 20.963], [8.87, 0.576, 20.439], [5.538, 3.245, 22.872], [0.296, 5.73, 24.647], [2.034, 1.771, 24.258], [9.202, 4.956, 19.107], [5.502, 0.564, 20.503], [6.96, 8.173, 19.001], [8.986, 7.883, 19.24], [0.289, 9.611, 23.152], [0.283, 0.476, 24.627], [9.04, 7.028, 24.272], [3.481, 6.694, 17.592], [7.287, 4.363, 23.169], [2.238, 4.86, 19.034], [3.785, 2.919, 24.688], [0.292, 8.174, 24.686], [7.024, 7.535, 11.085], [3.745, 9.669, 15.361], [8.653, 8.77, 15.216], [8.211, 1.283, 10.963], [0.538, 8.226, 13.678], [7.284, 2.532, 14.586], [7.272, 4.578, 17.483], [0.045, 9.075, 15.37], [9.419, 2.373, 19.301], [4.74, 5.443, 16.498], [10.259, 0.348, 15.858], [1.144, 7.896, 11.842], [1.96, 9.732, 15.166], [3.385, 3.171, 17.387], [5.833, 0.764, 17.258], [8.302, 9.477, 12.199], [2.014, 7.44, 18.802], [2.082, 5.624, 16.445], [2.77, 3.468, 14.529], [0.396, 8.688, 19.014], [2.147, 3.819, 16.28], [6.524, 7.17, 14.832], [3.842, 9.848, 20.996], [0.562, 3.118, 17.173], [6.921, 4.449, 14.74], [3.841, 8.062, 16.285], [6.512, 5.613, 16.128], [1.72, 10.022, 18.908]]}, "structure_after_r2SCAN": {"cell_angstrom": [10.5, 10.5, 30.0], "elements": "Si O O Si O O O O O O O O O O Si O O O O Si O Si O Si O O O Si O O Si O Si Si O O O O O Si O O Si Si Si Si Si O O O O O O Si Si O O O Si Si Si Si O O O O O O Si Si O O O O O Hf O O Hf Hf O O O Hf Hf O Hf O Hf O O Hf O O O O O O O O O O Hf Hf O Hf O Hf Hf Hf O O Hf O O O O O O O O Hf O O O O O O Hf O O Hf O Hf Hf O Hf O Hf Hf Hf O O O O Ta O O O Nb O Ta O O O Nb O O Ta O O O O Ta Ta O O O O O Ta O", "tags": "0110000011001011011111110101001001100110111010111110011011000011000001101222211212122212221112222212212111211111211122111211212112221111222121221111111111111111111111111111", "positions_angstrom": [[5.218, 5.362, 8.072], [9.868, 7.505, 11.712], [8.73, 3.344, 9.353], [4.324, 3.213, 6.183], [1.137, 1.319, 5.999], [6.629, 0.207, 6.201], [0.399, 10.289, 8.153], [4.559, 6.758, 7.513], [2.61, 3.806, 10.01], [2.329, 1.805, 12.732], [2.836, 3.386, 5.541], [2.194, 7.564, 6.729], [1.008, 8.741, 10.09], [7.838, 1.337, 8.319], [2.153, 2.38, 9.348], [8.245, 5.815, 9.781], [4.456, 1.588, 6.312], [8.956, 8.976, 9.75], [2.264, 10.044, 11.834], [8.852, 0.502, 12.273], [5.561, 5.716, 9.599], [4.01, 10.225, 9.328], [3.135, 1.099, 9.325], [5.93, 3.442, 11.736], [0.028, 6.51, 5.58], [10.132, 10.427, 18.584], [10.154, 7.907, 7.734], [8.542, 8.302, 11.201], [5.563, 3.87, 5.307], [4.366, 4.037, 7.606], [1.377, 0.935, 11.77], [4.326, 9.26, 6.36], [7.028, 4.199, 6.009], [9.319, 4.803, 9.169], [6.753, 9.829, 15.868], [3.38, 8.829, 8.725], [7.637, 2.713, 6.217], [4.606, 9.92, 10.795], [4.325, 3.465, 12.065], [1.472, 2.885, 6.278], [1.896, 6.354, 10.972], [3.317, 7.946, 12.263], [3.823, 9.449, 12.124], [0.607, 7.782, 6.411], [1.581, 4.792, 10.812], [0.201, 0.11, 6.532], [7.721, 8.533, 15.599], [6.566, 4.942, 11.737], [10.483, 0.383, 12.317], [6.628, 2.714, 12.96], [4.665, 9.977, 13.404], [1.792, 2.91, 7.869], [9.182, 0.542, 6.22], [6.85, 6.006, 10.566], [7.768, 2.126, 9.729], [9.522, 5.233, 7.63], [6.326, 2.7, 10.303], [1.045, 1.765, 10.407], [10.381, 8.952, 8.966], [7.81, 1.194, 6.717], [5.103, 0.162, 6.753], [3.623, 8.076, 7.3], [0.178, 4.767, 10.034], [8.51, 1.192, 13.668], [5.194, 0.178, 8.361], [0.514, 9.245, 5.696], [6.644, 5.122, 7.304], [0.252, 3.848, 5.804], [9.777, 5.136, 6.043], [2.928, 3.299, 12.864], [1.714, 4.255, 12.348], [8.309, 4.967, 5.321], [0.991, 4.843, 20.982], [6.19, 8.6, 22.79], [6.191, 5.881, 22.605], [2.693, 7.136, 24.187], [2.692, 5.882, 22.605], [4.557, 0.638, 16.427], [9.692, 6.354, 20.538], [6.188, 1.88, 24.179], [7.966, 9.89, 20.799], [4.438, 0.587, 24.543], [5.613, 1.773, 18.645], [7.939, 9.718, 23.076], [0.94, 4.473, 23.093], [2.687, 3.355, 22.797], [10.099, 1.7, 17.111], [7.936, 3.028, 24.613], [9.687, 1.88, 24.181], [9.689, 3.359, 22.8], [5.896, 7.054, 18.688], [4.329, 3.334, 19.393], [7.794, 1.938, 20.356], [7.939, 8.282, 24.609], [2.683, 0.632, 22.592], [9.694, 5.886, 22.611], [9.686, 0.633, 22.592], [2.692, 8.602, 22.789], [6.128, 4.304, 19.29], [0.937, 3.027, 24.614], [6.188, 0.629, 22.591], [6.554, 9.986, 18.631], [4.439, 4.47, 23.086], [2.848, 0.602, 20.503], [1.016, 7.473, 20.583], [6.011, 5.981, 20.51], [4.441, 8.284, 24.608], [2.759, 6.321, 20.561], [8.122, 3.701, 19.181], [1.049, 3.886, 19.215], [7.728, 7.143, 20.585], [8.132, 1.577, 17.65], [6.19, 7.134, 24.188], [6.506, 2.203, 15.737], [4.455, 7.176, 20.831], [4.525, 1.925, 20.808], [7.936, 0.586, 24.548], [4.443, 5.839, 24.56], [0.81, 8.396, 17.024], [9.319, 2.754, 15.637], [2.323, 2.409, 19.707], [4.44, 9.719, 23.072], [8.097, 4.714, 20.928], [4.318, 4.669, 20.998], [7.941, 5.839, 24.566], [7.883, 7.642, 17.01], [9.691, 8.605, 22.798], [0.87, 10.18, 20.887], [9.5, 0.684, 20.354], [6.19, 3.354, 22.794], [0.948, 5.84, 24.569], [2.686, 1.88, 24.18], [9.838, 5.054, 19.031], [6.133, 0.669, 20.423], [7.6, 8.296, 18.959], [9.616, 7.964, 19.176], [0.941, 9.72, 23.074], [0.935, 0.586, 24.549], [9.693, 7.137, 24.194], [4.12, 6.77, 17.537], [7.939, 4.473, 23.091], [2.859, 4.958, 18.95], [4.437, 3.028, 24.609], [0.944, 8.283, 24.607], [7.11, 7.504, 11.129], [4.319, 9.729, 15.281], [9.196, 8.968, 15.149], [8.429, 1.297, 10.939], [0.942, 8.252, 13.682], [7.769, 2.745, 14.537], [7.899, 4.739, 17.402], [0.59, 9.186, 15.356], [10.035, 2.471, 19.234], [5.373, 5.544, 16.397], [10.892, 0.484, 15.8], [1.316, 7.945, 11.806], [2.526, 9.704, 15.139], [3.983, 3.281, 17.299], [6.398, 0.888, 17.174], [8.228, 9.523, 12.223], [2.637, 7.541, 18.725], [2.706, 5.765, 16.373], [3.095, 3.523, 14.459], [1.032, 8.782, 18.966], [2.701, 3.952, 16.246], [7.069, 7.343, 14.754], [4.485, 9.954, 20.914], [1.122, 3.257, 17.131], [7.629, 4.671, 14.629], [4.493, 8.179, 16.286], [7.138, 5.786, 16.054], [2.352, 10.122, 18.833]]}, "run_times": ["melt and quench of 2 cells with the learned potential PET-MAD, 64 runs (172 atoms): 3,466 to 6,627 s each on 4 vCPUs (AMD EPYC, Intel Xeon).", "r²SCAN relaxation, 128 runs (172 atoms): 137 to 808 s each on 16 vCPUs (AMD EPYC, Intel Xeon).", "HSE06 single point, 4 runs (172 atoms): 474 to 618 s each on 16 vCPUs (AMD EPYC)."]}